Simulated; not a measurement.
{"molecule": "Re(OMe)", "what": "The cross section and rate for the ionisation of methoxorhenium by electrons, with its polarisability, in the gas", "formula": "CH3ORe", "ligands": {"OMe": "methoxo"}, "about": "Each species is calculated as one molecule in vacuum, in its lowest form found. Molecules are chosen to fill series, and some have never been made.", "series": ["The ions of M(OMe), in the gas", "The ions of ReX, in the gas", "The ions of ReOₙ(OMe), in the gas"], "method": {"structure": "The lowest form found of the neutral, a quintet, from starts that the learned potential OrbMol-v2 proposed. It was relaxed in ωB97X-D3(BJ), in PySCF.", "cross_section": "The binary-encounter-Bethe (BEB) model of Kim and Rudd (Phys. Rev. A 50, 3954), a formula with no fitted constant, on the binding and kinetic energies of Hartree–Fock orbitals from PySCF 2.15.1. Those are in def2-TZVP. The level with the largest share (86%) of the orbital that ωB97X-D3(BJ)'s ion lacks is moved to ωB97M-V's vertical ionisation energy, as is any that lies above that, and the others keep Hartree–Fock's energies, which are often too deep. The rates depend strongly on those levels, so they're rougher than the peak. It's the total over all the ions that a collision gives, but leaves out excitation followed by autoionisation. Orbitals of like energies are listed together. Atoms beyond Ne have that basis uncontracted, and SBKJC core potentials, after Huo and Kim (Chem. Phys. Lett. 319, 576). Ionisation from those cores is left out.", "on_G₀W₀'s_levels": "The same sum, on ωB97X-D3(BJ)'s orbitals in that basis, with their binding energies from PySCF's G₀W₀ (density-fitted, by analytic continuation), and with no level moved. Each estimates a band of the photoelectron spectrum, without spin–orbit coupling, though beyond about 20 eV a real band often breaks up into satellites. Levels that DFT puts deeper than 40 eV only keep DFT's energies, and are marked so. A level's make-up is Löwdin's, in the free atoms' orbitals. Each spin has levels of its own, which only roughly stand for the ion's multiplets.", "dipole_and_polarisability": "ωB97M-V without its VV10 term, in PySCF, with all electrons in x2c-TZVPPall and diffuse functions. The polarisability is the electronic part alone, from the dipole in small static fields."}, "checks_against_measurements": ["On 1 measured peak cross section of a transition metal's compound, BEB on Hartree–Fock's levels is off by 0.30 Å² (2.0%), but that is too few to judge. BEB on G₀W₀'s levels is off by 9.7%.", "The rates, and the cross sections away from the peak, aren't checked.", "On 23 measured first photoelectron bands of transition metals' compounds (mostly closed shells), G₀W₀ is off by a mean of 0.25 eV (2.6%) and at most 0.7 eV, which passes the limit of 5% that was set beforehand. Their deeper levels aren't checked.", "On 16 measured polarisabilities (of hydrides, halides, three metallocenes and OsO4), ωB97M-V is off by a mean of 0.31 Å³ (3.6%), which passes the limit of 6% that was set beforehand, as do its trends. It had no case like this one, so this counts as unchecked."], "vertical_ionisation_energy_eV": {"ωB97M-V": 7.51, "PBE0-D3(BJ)": 7.1, "r²SCAN-D4": 6.99, "B2GP-PLYP-D3(BJ)": 7.33, "CCSD(T)": 7.33}, "Hartree–Fock_orbitals_[binding_eV,kinetic_eV,electrons]": [[6.2, 10.1, 1, "moved to the ionisation energy"], [9.7, 29.8, 1], [10.4, 60.5, 1], [11.3, 57.4, 1], [12.3, 51.1, 3], [12.7, 51.1, 1], [13.4, 46.5, 1], [14.0, 43.5, 1], [16.4, 45.6, 1], [16.9, 33.1, 1], [17.0, 46.0, 1], [17.4, 40.4, 3], [24.9, 43.0, 2], [35.8, 71.3, 2], [54.0, 54.7, 2], [55.2, 53.5, 1], [61.9, 52.6, 3], [98.2, 40.3, 1], [103.4, 38.9, 1], [306.8, 436.0, 2], [559.1, 794.4, 2]], "BEB_cross_section_Å²": {"8 eV": 0.117, "10 eV": 0.612, "12 eV": 1.24, "15 eV": 2.46, "20 eV": 4.48, "30 eV": 7.24, "50 eV": 9.3, "70 eV": 9.71, "100 eV": 9.44, "200 eV": 7.58, "500 eV": 4.52, "1000 eV": 2.76}, "its_peak": {"eV": 72, "Å²": 9.71}, "BEB_rate_coefficient_for_Maxwellian_electrons_m³_per_s": {"kT = 2 eV": {"value": 7.1e-16, "with_the_methods'_highest_and_lowest_ionisation_energies": [7.1e-16, 9.7e-16]}, "kT = 3 eV": {"value": 3.9e-15, "with_the_methods'_highest_and_lowest_ionisation_energies": [3.9e-15, 4.7e-15]}, "kT = 5 eV": {"value": 1.9e-14, "with_the_methods'_highest_and_lowest_ionisation_energies": [1.9e-14, 2.1e-14]}, "kT = 10 eV": {"value": 7.9e-14, "with_the_methods'_highest_and_lowest_ionisation_energies": [7.9e-14, 8.4e-14]}}, "on_G₀W₀'s_levels": {"G₀W₀_levels_[binding_eV,kinetic_eV,electrons,make-up]": [[6.9, 17.5, 1, "80% Re 6s"], [8.5, 58.4, 1, "61% Re 5d, 32% O 2p"], [8.8, 26.8, 1, "64% Re 6s, 26% Re 5d"], [9.2, 53.1, 1, "78% Re 5d"], [9.6, 49.7, 2, "99% Re 5d"], [11.1, 52.1, 1, "64% O 2p"], [11.6, 53.6, 1, "57% O 2p"], [12.1, 48.7, 2, "39% O 2p, 27% Re 5d"], [15.4, 42.9, 2, "40% O 2p, 34% C 2p"], [15.7, 33.8, 2, "46% C 2p, 25% O 2p"], [16.1, 44.9, 2, "42% O 2p, 32% C 2p"], [22.3, 45.2, 2, "37% C 2s, 31% H 1s"], [30.6, 71.9, 2, "66% O 2s"], [50.7, 54.1, 3, "99% Re 5p", "DFT's"], [53.8, 53.3, 3, "99% Re 5p", "DFT's"], [89.3, 40.6, 1, "99% Re 5s", "DFT's"], [91.6, 40.1, 1, "99% Re 5s", "DFT's"], [280.9, 435.6, 2, "99% C 1s", "DFT's"], [523.3, 793.9, 2, "100% O 1s", "DFT's"]], "BEB_cross_section_Å²": {"8 eV": 0.269, "10 eV": 1.02, "12 eV": 2.1, "15 eV": 3.78, "20 eV": 6.31, "30 eV": 9.44, "50 eV": 11.6, "70 eV": 12.0, "100 eV": 11.5, "200 eV": 9.05, "500 eV": 5.33, "1000 eV": 3.23}, "its_peak": {"eV": 68, "Å²": 12.0}, "BEB_rate_coefficient_for_Maxwellian_electrons_m³_per_s": {"kT = 2 eV": 1.2e-15, "kT = 3 eV": 6.1e-15, "kT = 5 eV": 2.7e-14, "kT = 10 eV": 1.1e-13}, "agreement": "Its first level, at 6.86 eV, is 8% below ωB97M-V's vertical ionisation energy without its spin–orbit shift. Its peak is 23% above that on Hartree–Fock's levels, and its rate at kT = 3 eV is 57% above theirs."}, "in_ωB97M-V": {"dipole_moment_D": 1.09, "mean_polarisability_Å³": 11.7}, "atoms_in_ωB97X-D3(BJ)_Å": "Re 0.000 0.000 0.000; C 0.449 1.349 -2.552; O 0.948 0.521 -1.511; H 0.175 2.339 -2.176; H 1.248 1.460 -3.289; H -0.421 0.897 -3.038", "run_times": ["ωB97X-D3(BJ) relaxations of a neutral species, with its vibrations, and its single points in four functionals and with spin–orbit coupling, and its ions at that structure, its Hartree–Fock orbitals and its dipole in small fields, in PySCF (6 atoms): 693 s on 4 vCPUs (AMD EPYC).", "ωB97X-D3(BJ) single points of a neutral and its cation, with the neutral's Hartree–Fock orbitals and G0W0 levels, in PySCF (6 atoms): 32 s on 4 vCPUs (AMD EPYC)."]}